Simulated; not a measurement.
{"formula": "Sr2Pd4Sb3P", "space_group": "P-4m2", "property": "electric field gradients and quadrupole couplings", "method": {"name": "r²SCAN", "program": "dft", "known_error": "In our tests on 74 crystals, 83 quadrupole couplings of various elements lay typically 10% from the measured ones, and within 25% four times in five, though small ones can be far off."}, "notes": ["The gradients are for atoms at rest. Vzz is the tensor's principal value of largest size. A coupling is the size of eQVzz/h, for the isotope's tabulated quadrupole moment Q (Stone, IAEA, INDC(NDS)-0833, 2021). A site's number counts its element's sites in the structure's order.", "Spin–orbit coupling is left out, which can move the gradients at and beside Sb. In our tests it moved some heavy elements' by next to nothing, and Bi's in Bi₂Se₃ by over half."], "caution": "Some of these results are doubtful; see the notes after them.", "structure": {"cell": {"a": 4.606, "c": 10.495}, "sites": [["Sr", "2g", 0, 0.5, 0.2549], ["Pd", "1a", 0, 0, 0], ["Pd", "1b", 0.5, 0.5, 0], ["Pd", "2g", 0, 0.5, 0.6145], ["Sb", "1c", 0.5, 0.5, 0.5], ["Sb", "2g", 0, 0.5, 0.8677], ["P", "1d", 0, 0, 0.5]], "relaxed_in": "r²SCAN", "starting_structure": "a calculated one from the Alexandria database"}, "values": {"sites": {"Sr": {"Vzz_1e21_V_per_m2": -0.38, "asymmetry": 0.5, "isotope": "87Sr", "quadrupole_coupling_size_MHz": 2.8, "highest_NQR_line_MHz": 0.457}, "Pd1": {"Vzz_1e21_V_per_m2": null}, "Pd2": {"Vzz_1e21_V_per_m2": null}, "Pd3": {"Vzz_1e21_V_per_m2": null}, "Sb1": {"Vzz_1e21_V_per_m2": -19.9, "asymmetry": 0.0, "Vzz_axis": "along c", "isotope": "121Sb", "quadrupole_coupling_size_MHz": 262, "highest_NQR_line_MHz": 78.5}, "Sb2": {"Vzz_1e21_V_per_m2": 4.66, "asymmetry": 0.43, "Vzz_axis": "along c (towards a neighbouring Pd)", "isotope": "121Sb", "quadrupole_coupling_size_MHz": 61.2, "highest_NQR_line_MHz": 17.8}, "P": {"Vzz_1e21_V_per_m2": -4.83, "asymmetry": 0.0}}}, "ground_state": {"method": "r²SCAN", "program": "dft", "energy_above_hull_meV_per_atom": 48, "magnetic_order": "none"}, "notes_on_the_results": {"notes": ["In 10²¹ V/m², Vzz comes out as +0.41 (asymmetry 0.00) at Pd1, −0.09 (asymmetry 0.00) at Pd2 and +0.42 (asymmetry 0.71) at Pd3. That isn't given as a value, since it's what is left of large parts that cancel, on which our codes have disagreed.", "By Löwdin's projections, Sb1's p orbital along the axis of Vzz holds 1.27 electrons, and the two across it 1.04 each on average; Sb2's p orbital along the axis of Vzz holds 1.13 electrons, and the two across it 1.21 each on average. These counts move charge from anions to cations, so they compare only between sites with like neighbours, and to about 0.03 electron. In our tests such counts followed large changes of a gradient, but not always those of about 10%.", "At Sr and P, a coarser mesh of k-points may change the gradient by up to a quarter, or by 0.04 × 10²¹ V/m² where it is small."]}, "run_times": {"this_property": ["r²SCAN single point with electric field gradients (10 atoms, 1,800 k-points): 30 s on 16 vCPUs (AMD EPYC).", "r²SCAN single point with electric field gradients (10 atoms, 800 k-points): 53 s on 4 vCPUs (AMD EPYC).", "r²SCAN single point (10 atoms, 384 k-points): 44 s on 4 vCPUs (AMD EPYC).", "Together these used 14 vCPU-minutes."]}}